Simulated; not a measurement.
{"formula": "Cs2VTe3", "space_group": "Cmcm", "property": "refractive index and optical absorption", "method": {"name": "r²SCAN+rVV10 by independent particles, moved to HSE06's gap, without excitons, local fields, phonons or spin–orbit coupling", "program": "dft", "known_error": "We have no test on magnets, and in our tests on 54 other crystals with direct gaps over 1.2 eV, it missed the refractive index measured below the gap by 3% on average."}, "notes": ["In a magnet one shift for all transitions is crude, and those within an ion's own shell, which colour many such crystals, are missing. If p, d or f levels of Te form a band edge, spin–orbit coupling mixes them, which can brighten a weak or forbidden transition, though not one that parity forbids, and can shrink the spread between polarisations.", "HSE06 can open a false gap in a magnetic chalcogenide, pnictide or intermetallic compound of V, Cr, Fe, Co or Ni that is really a metal, or make a real gap far too wide: in one of our tests three times the measured one.", "The onsets share the error of HSE06's gap. In our tests on 44 magnetic insulators of 3d metals, HSE06 missed the measured gap, mostly an edge of absorption, by 0.7 eV on average, and was usually too wide.", "The remaining notes are on the crystal's structure and ground state.", "Without a U, the gap in r²SCAN+rVV10 of a compound with moments on an open d shell can be several times too narrow.", "r²SCAN+rVV10 can choose the wrong magnetic order, or give one to a crystal that really has none."], "caution": "Some of these results are doubtful; see the notes after them.", "values": {"refractive_index_at_long_wavelengths": 2.76, "electronic_permittivity": 7.62, "refractive_index_at_589_nm": 2.6, "refractive_index_at_589_nm_by_polarisation": {"along a": 2.54, "along b": 2.35, "along c": 2.91}, "birefringence_at_long_wavelengths": 0.654, "birefringence_at_589_nm": 0.555, "abbe_number": null, "onset_of_direct_absorption_at_1_per_μm_eV": 0.94, "onset_above_band_gap_eV": 0.22, "onset_of_direct_absorption_at_10_per_μm_eV": 1.32, "direct_absorption_at_589_nm_per_μm": 19, "efficiency_of_an_ideal_solar_cell_0.5_μm_thick_by_direct_absorption_percent": 20.7}, "structure": {"cell": {"a": 13.196, "b": 10.11, "c": 7.327}, "sites": [["Cs", "8g", 0.1526, 0.1709, 0.25], ["V", "4c", 0, 0.5862, 0.25], ["Te", "4c", 0, 0.8361, 0.25], ["Te", "8e", 0.3664, 0, 0]], "relaxed_in": "r²SCAN+rVV10", "starting_structure": "a calculated one from the Open Quantum Materials Database"}, "ground_state": {"method": "r²SCAN+rVV10", "program": "dft", "energy_above_hull_meV_per_atom": 14, "magnetic_order": "antiferromagnetic", "kind_of_order_is_decided_in_this_method": false}, "notes_on_the_results": {"notes": ["Every transition is moved up by 0.31 eV, which makes the least direct gap 0.72 eV, as in HSE06. That is also its band gap.", "The transition across r²SCAN+rVV10's least direct gap is forbidden or nearly so: its Kane energy 2|p|²/m is under 0.01 eV. The first transition at that point whose mean Kane energy is 1 eV or more lies 1.70 eV higher.", "Some polarisation reaches 1 per μm at 0.92 eV, and at 1.46 eV all of them do, a spread of 0.53 eV. By axis, it is first reached at 1.46 eV along a, 1.08 eV along b and 0.92 eV along c.", "Up to 8 eV, the mean ε₂, smoothed by 0.1 eV, has 6 peaks, of which the lowest in energy and the most prominent are 5.2 at 1.4 eV, 4.9 at 3.2 eV, 4.4 at 3.7 eV and 5.5 at 5.7 eV.", "Light of 589 nm lies above the direct gap, so the index there is the real part of a complex one, which we haven't tested and which can change fast with the wavelength. The mean index doesn't rise from 656 nm to 486, where it is 2.69 and 2.35, so it has no Abbe number.", "Sunlight (AM1.5G) offers 59.7 mA/cm² above the band gap of 0.72 eV, of which a film 500 nm thick on a mirror, with no reflection at its front, absorbs 51.4. With only the radiative loss of a perfect absorber with that gap, a film's efficiency would be 20.7%.", "The order of its spins splits polarisations that the given structure makes alike, so the spread of the onsets is unsure, and the birefringence may owe something to that order.", "The remaining notes are on the crystal's structure and ground state.", "The magnetic order is undecided, since the lowest states are too close to rank with confidence.", "The gap depends on the order: in r²SCAN+rVV10 and on the same k-points, another state, with a net moment of 1.0 μB per formula unit, has a gap that is 0.05 eV narrower.", "The ground state's band edges weren't searched for again with spin–orbit coupling, so its gap with that may be too wide."]}, "run_times": {"this_property": ["HSE06 single point with band energies (24 atoms, 9 k-points, bands at 9 k-points, spin-polarised): 2.2 min on 32 vCPUs (Intel Xeon).", "PBEsol+U single point, 3 runs (24 atoms, 4 k-points, spin-polarised): 56 to 78 s each on 4 vCPUs (Intel Xeon), summing to 3.3 min.", "PBEsol+U search for the lowest filling of the orbitals (24 atoms, 4 k-points, spin-polarised, light settings): 4.2 min on 16 vCPUs (Intel Xeon).", "PBEsol+U single point, 2 runs (24 atoms, 4 k-points, spin-polarised): 1.9 to 3.6 min each on 4 vCPUs (Intel Xeon).", "HSE06 single point (24 atoms, 9 k-points, spin-polarised): 74 s on 32 vCPUs (Intel Xeon).", "r²SCAN+rVV10 single point with independent-particle optics (24 atoms, 48 k-points, 24-point k-mesh for the optics, 340 bands, k·p interpolation between the k-points, spin-polarised): 6.4 min on 16 vCPUs (Intel Xeon).", "r²SCAN+rVV10 single point with independent-particle optics (24 atoms, 48 k-points, 1 k-point for the optics, 54 empty bands, spin-polarised): 4.8 min on 16 vCPUs (Intel Xeon).", "Together these used 6.5 vCPU-hours."]}}